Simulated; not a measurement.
{"series": "dissociative adsorption, as the crystal changes (reaction: Si₃H₈(g) → Si₂H₅* + SiH₃*; face: (001)-2×1; cover of the other sites: H; site: the two atoms of one dimer)", "what_changes": "the crystal", "about": "These values are gathered from the members' own records, and the series may have further members that aren't given here. A pair of members is compared in the methods that have both. The methods disagree on it if two put it in opposite orders, each by more than any stated margin, and it's otherwise too close to tell if one is within that margin. Signs are counted likewise. A percentage is null where the mean size is within the margin. Agreement between methods doesn't show that they're right.", "quantities": [{"quantity": "the barrier from the lowest earlier minimum on the surface to the saddle, in eV", "methods_and_checks": ["Plane-wave PAW DFT on slabs in the DFT code, with no zero-point terms. A learned potential proposed the structures, r²SCAN+rVV10 converged them, and any other method is a single point on those. This sort of step missed our check against measurements. Against 3 measured activation energies of hydrides' and HCl's sticking on Si(001) and Ge(001), with zero-point terms added and the lowest of our mechanisms for each, r²SCAN+rVV10 was off by 0.33 eV on average (98% of their mean size), and too low in each. On the same structures the error was 0.26 eV (77%) in HSE06-D3(BJ), 0.21 eV (62%) in rev-vdW-DF2, 0.19 eV (57%) in RPBE. An apparent activation energy of sticking is only a rough measure of the saddle's energy from the gas. RPBE has no dispersion term, so can put a state that dispersion binds, as it does a large adsorbed molecule, far too high. The methods' agreement is therefore also counted without it. A value “on a cluster” is a hybrid's on the slab, corrected to the named method on a cluster that is cut from it, and so isn't independent of that hybrid's."], "members": [{"member": "Ge, at the two atoms of one dimer (bare Ge and bare Ge)", "note": "Its own record lists a doubt.", "r²SCAN+rVV10": 0.31, "HSE06-D3(BJ)": 0.21, "rev-vdW-DF2": 0.34, "RPBE": 0.82, "ωB97M-V on a cluster": 0.26}, {"member": "Si, at the two atoms of one dimer (bare Si and bare Si)", "note": "Its own record lists a doubt.", "r²SCAN+rVV10": 0.61, "CCSD(T) on a cluster": 0.78, "HSE06-D3(BJ)": 0.7, "rev-vdW-DF2": 0.59, "RPBE": 0.48, "ωB97M-V on a cluster": 0.81}], "agreement": {"margin": 0.03, "all methods but RPBE and ωB97M-V on a cluster and CCSD(T) on a cluster": {"on_each_member's_sign": {"agree": 2, "disagree": 0}, "on_each_pair's_order": {"agree": 1, "disagree": 0}}, "all methods": {"on_each_member's_sign": {"agree": 2, "disagree": 0}, "on_each_pair's_order": {"agree": 0, "disagree": 1}}, "HSE06-D3(BJ) against r²SCAN+rVV10": {"on_each_member's_sign": {"agree": 2, "disagree": 0}, "on_each_pair's_order": {"agree": 1, "disagree": 0}, "mean_difference": -0.005, "mean_absolute_difference_as_percent_of_the_mean_size": 20.7, "mean_absolute_difference_in_changes_between_members_as_percent_of_their_mean_size": 63.3}, "rev-vdW-DF2 against r²SCAN+rVV10": {"on_each_member's_sign": {"agree": 2, "disagree": 0}, "on_each_pair's_order": {"agree": 1, "disagree": 0}, "mean_difference": 0.005, "mean_absolute_difference_as_percent_of_the_mean_size": 5.4, "mean_absolute_difference_in_changes_between_members_as_percent_of_their_mean_size": 16.7}, "RPBE against r²SCAN+rVV10": {"on_each_member's_sign": {"agree": 2, "disagree": 0}, "on_each_pair's_order": {"agree": 0, "disagree": 1}, "mean_difference": 0.19, "mean_absolute_difference_as_percent_of_the_mean_size": 69.6, "mean_absolute_difference_in_changes_between_members_as_percent_of_their_mean_size": 213.3}, "ωB97M-V on a cluster against r²SCAN+rVV10": {"on_each_member's_sign": {"agree": 2, "disagree": 0}, "on_each_pair's_order": {"agree": 1, "disagree": 0}, "mean_difference": 0.075, "mean_absolute_difference_as_percent_of_the_mean_size": 27.2, "mean_absolute_difference_in_changes_between_members_as_percent_of_their_mean_size": 83.3}}}, {"quantity": "the largest rise on the whole way from the reactants to the products, any desorption included, in eV", "methods_and_checks": ["Plane-wave PAW DFT on slabs in the DFT code, with no zero-point terms. A learned potential proposed the structures, r²SCAN+rVV10 converged them, and any other method is a single point on those. This sort of step missed our check against measurements. Against 3 measured activation energies of hydrides' and HCl's sticking on Si(001) and Ge(001), with zero-point terms added and the lowest of our mechanisms for each, r²SCAN+rVV10 was off by 0.33 eV on average (98% of their mean size), and too low in each. On the same structures the error was 0.26 eV (77%) in HSE06-D3(BJ), 0.21 eV (62%) in rev-vdW-DF2, 0.19 eV (57%) in RPBE. An apparent activation energy of sticking is only a rough measure of the saddle's energy from the gas. RPBE has no dispersion term, so can put a state that dispersion binds, as it does a large adsorbed molecule, far too high. The methods' agreement is therefore also counted without it. A value “on a cluster” is a hybrid's on the slab, corrected to the named method on a cluster that is cut from it, and so isn't independent of that hybrid's."], "members": [{"member": "Ge, at the two atoms of one dimer (bare Ge and bare Ge)", "note": "Its own record lists a doubt.", "r²SCAN+rVV10": 0.31, "HSE06-D3(BJ)": 0.21, "rev-vdW-DF2": 0.34, "RPBE": 0.99, "ωB97M-V on a cluster": 0.26}, {"member": "Si, at the two atoms of one dimer (bare Si and bare Si)", "note": "Its own record lists a doubt.", "r²SCAN+rVV10": 0.61, "CCSD(T) on a cluster": 0.78, "HSE06-D3(BJ)": 0.7, "rev-vdW-DF2": 0.59, "RPBE": 0.67, "ωB97M-V on a cluster": 0.81}], "agreement": {"margin": 0.03, "all methods but RPBE and ωB97M-V on a cluster and CCSD(T) on a cluster": {"on_each_member's_sign": {"agree": 2, "disagree": 0}, "on_each_pair's_order": {"agree": 1, "disagree": 0}}, "all methods": {"on_each_member's_sign": {"agree": 2, "disagree": 0}, "on_each_pair's_order": {"agree": 0, "disagree": 1}}, "HSE06-D3(BJ) against r²SCAN+rVV10": {"on_each_member's_sign": {"agree": 2, "disagree": 0}, "on_each_pair's_order": {"agree": 1, "disagree": 0}, "mean_difference": -0.005, "mean_absolute_difference_as_percent_of_the_mean_size": 20.7, "mean_absolute_difference_in_changes_between_members_as_percent_of_their_mean_size": 63.3}, "rev-vdW-DF2 against r²SCAN+rVV10": {"on_each_member's_sign": {"agree": 2, "disagree": 0}, "on_each_pair's_order": {"agree": 1, "disagree": 0}, "mean_difference": 0.005, "mean_absolute_difference_as_percent_of_the_mean_size": 5.4, "mean_absolute_difference_in_changes_between_members_as_percent_of_their_mean_size": 16.7}, "RPBE against r²SCAN+rVV10": {"on_each_member's_sign": {"agree": 2, "disagree": 0}, "on_each_pair's_order": {"agree": 0, "disagree": 1}, "mean_difference": 0.37, "mean_absolute_difference_as_percent_of_the_mean_size": 80.4, "mean_absolute_difference_in_changes_between_members_as_percent_of_their_mean_size": 206.7}, "ωB97M-V on a cluster against r²SCAN+rVV10": {"on_each_member's_sign": {"agree": 2, "disagree": 0}, "on_each_pair's_order": {"agree": 1, "disagree": 0}, "mean_difference": 0.075, "mean_absolute_difference_as_percent_of_the_mean_size": 27.2, "mean_absolute_difference_in_changes_between_members_as_percent_of_their_mean_size": 83.3}}}, {"quantity": "the saddle's energy from the gas, in eV", "methods_and_checks": ["Plane-wave PAW DFT on slabs in the DFT code, with no zero-point terms. A learned potential proposed the structures, r²SCAN+rVV10 converged them, and any other method is a single point on those. This sort of step missed our check against measurements. Against 3 measured activation energies of hydrides' and HCl's sticking on Si(001) and Ge(001), with zero-point terms added and the lowest of our mechanisms for each, r²SCAN+rVV10 was off by 0.33 eV on average (98% of their mean size), and too low in each. On the same structures the error was 0.26 eV (77%) in HSE06-D3(BJ), 0.21 eV (62%) in rev-vdW-DF2, 0.19 eV (57%) in RPBE. An apparent activation energy of sticking is only a rough measure of the saddle's energy from the gas. RPBE has no dispersion term, so can put a state that dispersion binds, as it does a large adsorbed molecule, far too high. The methods' agreement is therefore also counted without it. A value “on a cluster” is a hybrid's on the slab, corrected to the named method on a cluster that is cut from it, and so isn't independent of that hybrid's."], "members": [{"member": "Ge, at the two atoms of one dimer (bare Ge and bare Ge)", "note": "Its own record lists a doubt.", "r²SCAN+rVV10": -0.21, "HSE06-D3(BJ)": -0.51, "rev-vdW-DF2": -0.14, "RPBE": 0.99, "ωB97M-V on a cluster": -0.4}, {"member": "Si, at the two atoms of one dimer (bare Si and bare Si)", "note": "Its own record lists a doubt.", "r²SCAN+rVV10": 0.0, "CCSD(T) on a cluster": 0.14, "HSE06-D3(BJ)": -0.19, "rev-vdW-DF2": 0.01, "RPBE": 0.67, "ωB97M-V on a cluster": 0.04}], "agreement": {"margin": 0.03, "all methods but RPBE and ωB97M-V on a cluster and CCSD(T) on a cluster": {"on_each_member's_sign": {"agree": 1, "disagree": 0, "too_close_to_tell": 1}, "on_each_pair's_order": {"agree": 1, "disagree": 0}}, "all methods": {"on_each_member's_sign": {"agree": 0, "disagree": 2}, "on_each_pair's_order": {"agree": 0, "disagree": 1}}, "HSE06-D3(BJ) against r²SCAN+rVV10": {"on_each_member's_sign": {"agree": 1, "disagree": 0, "too_close_to_tell": 1}, "on_each_pair's_order": {"agree": 1, "disagree": 0}, "mean_difference": -0.245, "mean_absolute_difference_as_percent_of_the_mean_size": 233.3, "mean_absolute_difference_in_changes_between_members_as_percent_of_their_mean_size": 52.4}, "rev-vdW-DF2 against r²SCAN+rVV10": {"on_each_member's_sign": {"agree": 1, "disagree": 0, "too_close_to_tell": 1}, "on_each_pair's_order": {"agree": 1, "disagree": 0}, "mean_difference": 0.04, "mean_absolute_difference_as_percent_of_the_mean_size": 38.1, "mean_absolute_difference_in_changes_between_members_as_percent_of_their_mean_size": 28.6}, "RPBE against r²SCAN+rVV10": {"on_each_member's_sign": {"agree": 0, "disagree": 1, "too_close_to_tell": 1}, "on_each_pair's_order": {"agree": 0, "disagree": 1}, "mean_difference": 0.935, "mean_absolute_difference_as_percent_of_the_mean_size": 890.5, "mean_absolute_difference_in_changes_between_members_as_percent_of_their_mean_size": 252.4}, "ωB97M-V on a cluster against r²SCAN+rVV10": {"on_each_member's_sign": {"agree": 1, "disagree": 0, "too_close_to_tell": 1}, "on_each_pair's_order": {"agree": 1, "disagree": 0}, "mean_difference": -0.075, "mean_absolute_difference_as_percent_of_the_mean_size": 109.5, "mean_absolute_difference_in_changes_between_members_as_percent_of_their_mean_size": 109.5}}}, {"quantity": "the adsorption energy, in eV", "methods_and_checks": ["Plane-wave PAW DFT on slabs in the DFT code, with no zero-point terms. A learned potential proposed the structures, r²SCAN+rVV10 converged them, and any other method is a single point on those. This sort of step missed our check against measurements. Against 3 measured activation energies of hydrides' and HCl's sticking on Si(001) and Ge(001), with zero-point terms added and the lowest of our mechanisms for each, r²SCAN+rVV10 was off by 0.33 eV on average (98% of their mean size), and too low in each. On the same structures the error was 0.26 eV (77%) in HSE06-D3(BJ), 0.21 eV (62%) in rev-vdW-DF2, 0.19 eV (57%) in RPBE. An apparent activation energy of sticking is only a rough measure of the saddle's energy from the gas. RPBE has no dispersion term, so can put a state that dispersion binds, as it does a large adsorbed molecule, far too high. The methods' agreement is therefore also counted without it. A value “on a cluster” is a hybrid's on the slab, corrected to the named method on a cluster that is cut from it, and so isn't independent of that hybrid's."], "members": [{"member": "Ge, at the two atoms of one dimer (bare Ge and bare Ge)", "note": "Its own record lists a doubt.", "r²SCAN+rVV10": -0.52, "HSE06-D3(BJ)": -0.72, "rev-vdW-DF2": -0.47, "RPBE": 0.17, "ωB97M-V on a cluster": -0.66}, {"member": "Si, at the two atoms of one dimer (bare Si and bare Si)", "note": "Its own record lists a doubt.", "r²SCAN+rVV10": -0.6, "CCSD(T) on a cluster": -0.64, "HSE06-D3(BJ)": -0.89, "rev-vdW-DF2": -0.58, "RPBE": 0.19, "ωB97M-V on a cluster": -0.77}], "agreement": {"margin": 0.03, "all methods but RPBE and ωB97M-V on a cluster and CCSD(T) on a cluster": {"on_each_member's_sign": {"agree": 2, "disagree": 0}, "on_each_pair's_order": {"agree": 1, "disagree": 0}}, "all methods": {"on_each_member's_sign": {"agree": 0, "disagree": 2}, "on_each_pair's_order": {"agree": 0, "disagree": 0, "too_close_to_tell": 1}}, "HSE06-D3(BJ) against r²SCAN+rVV10": {"on_each_member's_sign": {"agree": 2, "disagree": 0}, "on_each_pair's_order": {"agree": 1, "disagree": 0}, "mean_difference": -0.245, "mean_absolute_difference_as_percent_of_the_mean_size": 43.7, "mean_absolute_difference_in_changes_between_members_as_percent_of_their_mean_size": 112.5}, "rev-vdW-DF2 against r²SCAN+rVV10": {"on_each_member's_sign": {"agree": 2, "disagree": 0}, "on_each_pair's_order": {"agree": 1, "disagree": 0}, "mean_difference": 0.035, "mean_absolute_difference_as_percent_of_the_mean_size": 6.3, "mean_absolute_difference_in_changes_between_members_as_percent_of_their_mean_size": 37.5}, "RPBE against r²SCAN+rVV10": {"on_each_member's_sign": {"agree": 0, "disagree": 2}, "on_each_pair's_order": {"agree": 0, "disagree": 0, "too_close_to_tell": 1}, "mean_difference": 0.74, "mean_absolute_difference_as_percent_of_the_mean_size": 132.1, "mean_absolute_difference_in_changes_between_members_as_percent_of_their_mean_size": 125.0}, "ωB97M-V on a cluster against r²SCAN+rVV10": {"on_each_member's_sign": {"agree": 2, "disagree": 0}, "on_each_pair's_order": {"agree": 1, "disagree": 0}, "mean_difference": -0.155, "mean_absolute_difference_as_percent_of_the_mean_size": 27.7, "mean_absolute_difference_in_changes_between_members_as_percent_of_their_mean_size": 37.5}}}, {"quantity": "the reaction energy, in eV", "methods_and_checks": ["Plane-wave PAW DFT on slabs in the DFT code, with no zero-point terms. A learned potential proposed the structures, r²SCAN+rVV10 converged them, and any other method is a single point on those. This sort of step missed our check against measurements. Against 3 measured activation energies of hydrides' and HCl's sticking on Si(001) and Ge(001), with zero-point terms added and the lowest of our mechanisms for each, r²SCAN+rVV10 was off by 0.33 eV on average (98% of their mean size), and too low in each. On the same structures the error was 0.26 eV (77%) in HSE06-D3(BJ), 0.21 eV (62%) in rev-vdW-DF2, 0.19 eV (57%) in RPBE. An apparent activation energy of sticking is only a rough measure of the saddle's energy from the gas. RPBE has no dispersion term, so can put a state that dispersion binds, as it does a large adsorbed molecule, far too high. The methods' agreement is therefore also counted without it. A value “on a cluster” is a hybrid's on the slab, corrected to the named method on a cluster that is cut from it, and so isn't independent of that hybrid's."], "members": [{"member": "Ge, at the two atoms of one dimer (bare Ge and bare Ge)", "note": "Its own record lists a doubt.", "r²SCAN+rVV10": -2.23, "HSE06-D3(BJ)": -2.5, "rev-vdW-DF2": -1.87, "RPBE": -1.04}, {"member": "Si, at the two atoms of one dimer (bare Si and bare Si)", "note": "Its own record lists a doubt.", "r²SCAN+rVV10": -2.77, "CCSD(T) on a cluster": -2.92, "HSE06-D3(BJ)": -3.04, "rev-vdW-DF2": -2.6, "RPBE": -1.72, "ωB97M-V on a cluster": -2.94}], "agreement": {"margin": 0.03, "all methods but RPBE and CCSD(T) on a cluster and ωB97M-V on a cluster": {"on_each_member's_sign": {"agree": 2, "disagree": 0}, "on_each_pair's_order": {"agree": 1, "disagree": 0}}, "all methods": {"on_each_member's_sign": {"agree": 2, "disagree": 0}, "on_each_pair's_order": {"agree": 1, "disagree": 0}}, "HSE06-D3(BJ) against r²SCAN+rVV10": {"on_each_member's_sign": {"agree": 2, "disagree": 0}, "on_each_pair's_order": {"agree": 1, "disagree": 0}, "mean_difference": -0.27, "mean_absolute_difference_as_percent_of_the_mean_size": 10.8, "mean_absolute_difference_in_changes_between_members_as_percent_of_their_mean_size": 0.0}, "rev-vdW-DF2 against r²SCAN+rVV10": {"on_each_member's_sign": {"agree": 2, "disagree": 0}, "on_each_pair's_order": {"agree": 1, "disagree": 0}, "mean_difference": 0.265, "mean_absolute_difference_as_percent_of_the_mean_size": 10.6, "mean_absolute_difference_in_changes_between_members_as_percent_of_their_mean_size": 35.2}, "RPBE against r²SCAN+rVV10": {"on_each_member's_sign": {"agree": 2, "disagree": 0}, "on_each_pair's_order": {"agree": 1, "disagree": 0}, "mean_difference": 1.12, "mean_absolute_difference_as_percent_of_the_mean_size": 44.8, "mean_absolute_difference_in_changes_between_members_as_percent_of_their_mean_size": 25.9}}}]}